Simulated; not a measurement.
{"material": "Si/Si₀.₅₉₃₇₅Ge₀.₄₀₆₂₅ on Si(110)", "family": "junctions of silicon, germanium and tin", "design": {"substrate": "Si", "face": "110", "first": "Si", "second": "Si0.59375Ge0.40625"}, "junction": "Si/Si₀.₅₉₃₇₅Ge₀.₄₀₆₂₅ on Si(110)", "substrate": "Si", "face": "110", "method": "VASP. Each layer is strained to the substrate's lattice and relaxed in r²SCAN+rVV10. Its band edges are HSE06's, plus the shift that spin–orbit coupling gives the valence edge in r²SCAN. A superlattice of the two, relaxed in r²SCAN, lines them up. An alloy's conduction edge is the centre of its lowest unfolded valley. Its valence edge comes from the centre of its cell's three top levels, split again by the standard three-band formula, with its parents' calculated splitting under this strain and the cell's own strength of spin–orbit coupling.", "check_against_measurements": {"summary": "Against 19 measured junctions on (001), the barrier for holes missed by 0.10 eV on average, which passed narrowly. Most were measured by only one laboratory each, 17 have pure silicon as one side, and only three differ in tin, by up to 10%. The four barriers for electrons all join silicon to alloys with at most 35% germanium, so those in germanium-rich or tin alloys are unchecked, as are junctions of germanium with its tin alloys, the (110) face and the gaps.", "properties": {"barrier for holes": {"bar": "met", "least_change_taken_as_resolved": "0.2 eV"}, "barrier for electrons": {"bar": "missed, with only four measured junctions against the six needed, though those were 0.05 eV off on average", "least_change_taken_as_resolved": "0.2 eV"}}}, "limits": "The atoms are at rest and the interfaces abrupt. Each layer is taken as coherent and uniform, whether or not it could be grown so. This method's gaps are mostly too small, by up to about 0.3 eV in cubic III–V compounds, 0.5 in cubic II–VI ones and 0.9 in ZnO, so it can close a narrow gap that is really open. Against the centre of the top levels in cells of 256 atoms, in r²SCAN without spin–orbit coupling, an alloy's valence edge was mostly within 0.04 eV, but up to 0.12 too low in alloys of very unlike anions, whose highest, partly localised level lay up to 0.18 above it. The small cell also mixes the valleys, so the conduction edge can lie 0.3 eV above the cell's lowest level, and is then uncertain by about 0.1.", "definition": "A barrier is the step in energy that a carrier meets in passing from the first layer into the second, as the mean of the superlattice's two interfaces. For electrons it is the second layer's conduction edge less the first's, and for holes the first layer's valence edge less the second's.", "barriers_eV": {"HSE06": {"electrons": 0.095, "holes": -0.423}, "HSE06 with spin–orbit coupling": {"electrons": 0.095, "holes": -0.445}}, "alignment_as_calculated": "of type II, with electrons in the first layer and holes in the second, whose edges lie 0.68 eV apart, though its smaller barrier is near enough to zero for the method's error to change the type", "first_layer": {"material": "Si", "cell": "four atoms", "unstrained_a_by_Vegards_law_A": 5.432, "mean_strain_in_plane_percent": 0.0, "strain_along_growth_axis_percent": -0.0, "mean_tensile_stress_in_plane_GPa": 0.0, "mean_bond_lengths_A": {"Si–Si": 2.352}, "band_gap_eV": {"HSE06": 1.138, "HSE06 with spin–orbit coupling": 1.123}, "HSE06_valleys_above_conduction_edge_eV": {"Δ": [-0.0, -0.0, 0.0], "X": [0.15, 0.15, 0.15], "L": [1.1, 1.1, 1.1, 1.1], "Γ": [2.18]}, "r2SCAN_splitting_of_top_two_valence_bands_eV": 0.0, "structure_before_relaxing": {"cell_A": [[3.841, 0.0, 0.0], [0.0, 5.432, 0.0], [0.0, 0.0, 3.841]], "symbols": ["Si", "Si", "Si", "Si"], "positions_A": [[0.0, 0.0, 0.96], [0.0, 1.358, 2.881], [1.92, 2.716, 2.881], [1.92, 4.074, 0.96]]}, "structure_after_relaxing": {"cell_A": [[3.841, 0.0, 0.0], [0.0, 5.432, 0.0], [0.0, 0.0, 3.841]], "symbols": ["Si", "Si", "Si", "Si"], "positions_A": [[0.0, 0.0, 0.96], [0.0, 1.358, 2.881], [1.92, 2.716, 2.881], [1.92, 4.074, 0.96]]}}, "second_layer": {"material": "Si0.59375Ge0.40625", "cell": "one special quasirandom structure of 32 atoms", "unstrained_a_by_Vegards_law_A": 5.521, "mean_strain_in_plane_percent": -1.61, "strain_along_growth_axis_percent": 0.57, "mean_tensile_stress_in_plane_GPa": -3.1, "mean_bond_lengths_A": {"Ge–Ge": 2.411, "Si–Ge": 2.379, "Si–Si": 2.338}, "band_gap_eV": {"HSE06": 0.811, "HSE06 with spin–orbit coupling": 0.772}, "HSE06_valleys_above_conduction_edge_eV": {"Δ": [0.17, 0.16, 0.0], "X": [0.27, 0.27, 0.05], "L": [0.95, 0.92, 0.67, 0.66], "Γ": [1.94]}, "splitting_of_top_two_valence_bands_from_its_parents_under_this_strain_eV": 0.085, "small_cells_own_highest_level_above_the_valence_edge_eV": 0.003, "structure_before_relaxing": {"cell_A": [[7.682, 0.0, 0.0], [0.0, 10.864, 0.0], [0.0, 0.0, 7.884]], "symbols": ["Ge", "Si", "Si", "Si", "Ge", "Si", "Ge", "Si", "Ge", "Ge", "Si", "Si", "Si", "Ge", "Ge", "Ge", "Ge", "Si", "Si", "Si", "Si", "Si", "Si", "Ge", "Si", "Si", "Si", "Ge", "Si", "Ge", "Ge", "Si"], "positions_A": [[0.0, 0.0, 0.986], [0.0, 1.358, 2.957], [1.92, 2.716, 2.957], [1.92, 4.074, 0.986], [0.0, 0.0, 4.928], [0.0, 1.358, 6.899], [1.92, 2.716, 6.899], [1.92, 4.074, 4.928], [0.0, 5.432, 0.986], [0.0, 6.79, 2.957], [1.92, 8.148, 2.957], [1.92, 9.506, 0.986], [0.0, 5.432, 4.928], [0.0, 6.79, 6.899], [1.92, 8.148, 6.899], [1.92, 9.506, 4.928], [3.841, 0.0, 0.986], [3.841, 1.358, 2.957], [5.762, 2.716, 2.957], [5.762, 4.074, 0.986], [3.841, 0.0, 4.928], [3.841, 1.358, 6.899], [5.762, 2.716, 6.899], [5.762, 4.074, 4.928], [3.841, 5.432, 0.986], [3.841, 6.79, 2.957], [5.762, 8.148, 2.957], [5.762, 9.506, 0.986], [3.841, 5.432, 4.928], [3.841, 6.79, 6.899], [5.762, 8.148, 6.899], [5.762, 9.506, 4.928]]}, "structure_after_relaxing": {"cell_A": [[7.682, 0.0, 0.0], [0.0, 10.864, 0.0], [0.0, 0.0, 7.853]], "symbols": ["Ge", "Si", "Si", "Si", "Ge", "Si", "Ge", "Si", "Ge", "Ge", "Si", "Si", "Si", "Ge", "Ge", "Ge", "Ge", "Si", "Si", "Si", "Si", "Si", "Si", "Ge", "Si", "Si", "Si", "Ge", "Si", "Ge", "Ge", "Si"], "positions_A": [[0.026, 0.033, 0.996], [0.003, 1.405, 2.941], [1.929, 2.729, 2.955], [1.952, 4.051, 1.013], [-0.03, 0.041, 4.894], [-0.019, 1.374, 6.875], [1.932, 2.736, 6.861], [1.925, 4.077, 4.875], [-0.007, 5.388, 0.995], [-0.0, 6.801, 2.971], [1.952, 8.151, 2.924], [1.926, 9.494, 1.011], [0.024, 5.41, 4.894], [0.004, 6.749, 6.844], [1.929, 8.174, 6.894], [1.953, 9.52, 4.877], [3.816, 0.04, 0.992], [3.839, 1.379, 2.968], [5.755, 2.709, 2.924], [5.729, 4.029, 0.99], [3.869, 0.044, 4.897], [3.861, 1.348, 6.847], [5.751, 2.713, 6.892], [5.758, 4.055, 4.901], [3.848, 5.41, 1.018], [3.84, 6.773, 2.943], [5.729, 8.145, 2.977], [5.758, 9.484, 1.015], [3.817, 5.431, 4.873], [3.836, 6.719, 6.874], [5.752, 8.166, 6.836], [5.729, 9.515, 4.874]]}}, "superlattice_before_relaxing": {"cell_A": [[7.682, 0.0, 0.0], [0.0, 10.864, 0.0], [0.0, 0.0, 31.069]], "symbols": ["Si", "Si", "Si", "Si", "Si", "Si", "Si", "Si", "Si", "Si", "Si", "Si", "Si", "Si", "Si", "Si", "Si", "Si", "Si", "Si", "Si", "Si", "Si", "Si", "Si", "Si", "Si", "Si", "Si", "Si", "Si", "Si", "Si", "Si", "Si", "Si", "Si", "Si", "Si", "Si", "Si", "Si", "Si", "Si", "Si", "Si", "Si", "Si", "Si", "Si", "Si", "Si", "Si", "Si", "Si", "Si", "Si", "Si", "Si", "Si", "Si", "Si", "Si", "Si", "Ge", "Si", "Si", "Si", "Ge", "Si", "Ge", "Si", "Ge", "Ge", "Si", "Si", "Si", "Ge", "Ge", "Ge", "Ge", "Si", "Si", "Si", "Si", "Si", "Si", "Ge", "Si", "Si", "Si", "Ge", "Si", "Ge", "Ge", "Si", "Ge", "Si", "Si", "Si", "Ge", "Si", "Ge", "Si", "Ge", "Ge", "Si", "Si", "Si", "Ge", "Ge", "Ge", "Ge", "Si", "Si", "Si", "Si", "Si", "Si", "Ge", "Si", "Si", "Si", "Ge", "Si", "Ge", "Ge", "Si"], "positions_A": [[0.0, 0.0, 0.96], [0.0, 1.358, 2.881], [1.92, 2.716, 2.881], [1.92, 4.074, 0.96], [0.0, 0.0, 4.801], [0.0, 1.358, 6.722], [1.92, 2.716, 6.722], [1.92, 4.074, 4.801], [0.0, 0.0, 8.642], [0.0, 1.358, 10.563], [1.92, 2.716, 10.563], [1.92, 4.074, 8.642], [0.0, 0.0, 12.483], [0.0, 1.358, 14.404], [1.92, 2.716, 14.404], [1.92, 4.074, 12.483], [0.0, 5.432, 0.96], [0.0, 6.79, 2.881], [1.92, 8.148, 2.881], [1.92, 9.506, 0.96], [0.0, 5.432, 4.801], [0.0, 6.79, 6.722], [1.92, 8.148, 6.722], [1.92, 9.506, 4.801], [0.0, 5.432, 8.642], [0.0, 6.79, 10.563], [1.92, 8.148, 10.563], [1.92, 9.506, 8.642], [0.0, 5.432, 12.483], [0.0, 6.79, 14.404], [1.92, 8.148, 14.404], [1.92, 9.506, 12.483], [3.841, 0.0, 0.96], [3.841, 1.358, 2.881], [5.762, 2.716, 2.881], [5.762, 4.074, 0.96], [3.841, 0.0, 4.801], [3.841, 1.358, 6.722], [5.762, 2.716, 6.722], [5.762, 4.074, 4.801], [3.841, 0.0, 8.642], [3.841, 1.358, 10.563], [5.762, 2.716, 10.563], [5.762, 4.074, 8.642], [3.841, 0.0, 12.483], [3.841, 1.358, 14.404], [5.762, 2.716, 14.404], [5.762, 4.074, 12.483], [3.841, 5.432, 0.96], [3.841, 6.79, 2.881], [5.762, 8.148, 2.881], [5.762, 9.506, 0.96], [3.841, 5.432, 4.801], [3.841, 6.79, 6.722], [5.762, 8.148, 6.722], [5.762, 9.506, 4.801], [3.841, 5.432, 8.642], [3.841, 6.79, 10.563], [5.762, 8.148, 10.563], [5.762, 9.506, 8.642], [3.841, 5.432, 12.483], [3.841, 6.79, 14.404], [5.762, 8.148, 14.404], [5.762, 9.506, 12.483], [0.026, 0.033, 16.36], [0.003, 1.405, 18.305], [1.929, 2.729, 18.319], [1.952, 4.051, 16.377], [7.652, 0.041, 20.258], [7.663, 1.374, 22.239], [1.932, 2.736, 22.225], [1.925, 4.077, 20.239], [7.675, 5.388, 16.359], [7.682, 6.801, 18.335], [1.952, 8.151, 18.288], [1.926, 9.494, 16.375], [0.024, 5.41, 20.258], [0.004, 6.749, 22.208], [1.929, 8.174, 22.258], [1.953, 9.52, 20.241], [3.816, 0.04, 16.356], [3.839, 1.379, 18.332], [5.755, 2.709, 18.288], [5.729, 4.029, 16.354], [3.869, 0.044, 20.261], [3.861, 1.348, 22.211], [5.751, 2.713, 22.256], [5.758, 4.055, 20.265], [3.848, 5.41, 16.382], [3.84, 6.773, 18.307], [5.729, 8.145, 18.341], [5.758, 9.484, 16.379], [3.817, 5.431, 20.237], [3.836, 6.719, 22.238], [5.752, 8.166, 22.2], [5.729, 9.515, 20.238], [0.026, 0.033, 24.212], [0.003, 1.405, 26.158], [1.929, 2.729, 26.171], [1.952, 4.051, 24.23], [7.652, 0.041, 28.111], [7.663, 1.374, 30.092], [1.932, 2.736, 30.077], [1.925, 4.077, 28.092], [7.675, 5.388, 24.211], [7.682, 6.801, 26.188], [1.952, 8.151, 26.141], [1.926, 9.494, 24.228], [0.024, 5.41, 28.111], [0.004, 6.749, 30.061], [1.929, 8.174, 30.11], [1.953, 9.52, 28.094], [3.816, 0.04, 24.208], [3.839, 1.379, 26.185], [5.755, 2.709, 26.141], [5.729, 4.029, 24.207], [3.869, 0.044, 28.113], [3.861, 1.348, 30.064], [5.751, 2.713, 30.109], [5.758, 4.055, 28.117], [3.848, 5.41, 24.235], [3.84, 6.773, 26.159], [5.729, 8.145, 26.193], [5.758, 9.484, 24.231], [3.817, 5.431, 28.089], [3.836, 6.719, 30.091], [5.752, 8.166, 30.052], [5.729, 9.515, 28.091]]}, "superlattice_after_relaxing": {"cell_A": [[7.682, 0.0, 0.0], [0.0, 10.864, 0.0], [0.0, 0.0, 31.069]], "symbols": ["Si", "Si", "Si", "Si", "Si", "Si", "Si", "Si", "Si", "Si", "Si", "Si", "Si", "Si", "Si", "Si", "Si", "Si", "Si", "Si", "Si", "Si", "Si", "Si", "Si", "Si", "Si", "Si", "Si", "Si", "Si", "Si", "Si", "Si", "Si", "Si", "Si", "Si", "Si", "Si", "Si", "Si", "Si", "Si", "Si", "Si", "Si", "Si", "Si", "Si", "Si", "Si", "Si", "Si", "Si", "Si", "Si", "Si", "Si", "Si", "Si", "Si", "Si", "Si", "Ge", "Si", "Si", "Si", "Ge", "Si", "Ge", "Si", "Ge", "Ge", "Si", "Si", "Si", "Ge", "Ge", "Ge", "Ge", "Si", "Si", "Si", "Si", "Si", "Si", "Ge", "Si", "Si", "Si", "Ge", "Si", "Ge", "Ge", "Si", "Ge", "Si", "Si", "Si", "Ge", "Si", "Ge", "Si", "Ge", "Ge", "Si", "Si", "Si", "Ge", "Ge", "Ge", "Ge", "Si", "Si", "Si", "Si", "Si", "Si", "Ge", "Si", "Si", "Si", "Ge", "Si", "Ge", "Ge", "Si"], "positions_A": [[-0.004, 0.016, 0.968], [-0.001, 1.36, 2.895], [1.92, 2.712, 2.897], [1.921, 4.073, 0.987], [0.001, -0.005, 4.808], [0.0, 1.36, 6.724], [1.921, 2.718, 6.727], [1.921, 4.079, 4.809], [-0.0, 0.001, 8.644], [-0.001, 1.356, 10.565], [1.92, 2.713, 10.567], [1.921, 4.074, 8.649], [0.001, 0.002, 12.488], [0.005, 1.38, 14.391], [1.926, 2.729, 14.404], [1.92, 4.079, 12.481], [-0.006, 5.406, 0.993], [-0.002, 6.792, 2.888], [1.919, 8.149, 2.886], [1.92, 9.538, 0.991], [0.0, 5.436, 4.809], [-0.0, 6.791, 6.728], [1.921, 8.147, 6.732], [1.92, 9.501, 4.811], [-0.0, 5.431, 8.644], [-0.001, 6.794, 10.557], [1.92, 8.151, 10.569], [1.921, 9.508, 8.648], [0.001, 5.431, 12.469], [0.004, 6.794, 14.375], [1.925, 8.142, 14.406], [1.921, 9.508, 12.491], [3.845, 0.014, 0.964], [3.841, 1.361, 2.889], [5.762, 2.71, 2.899], [5.761, 4.052, 0.973], [3.84, -0.004, 4.803], [3.84, 1.359, 6.721], [5.761, 2.718, 6.726], [5.761, 4.08, 4.809], [3.841, 0.002, 8.641], [3.841, 1.357, 10.562], [5.762, 2.714, 10.568], [5.761, 4.073, 8.648], [3.84, -0.002, 12.48], [3.836, 1.373, 14.381], [5.756, 2.719, 14.405], [5.762, 4.077, 12.485], [3.846, 5.404, 0.99], [3.842, 6.794, 2.884], [5.762, 8.149, 2.885], [5.761, 9.527, 0.983], [3.84, 5.437, 4.808], [3.841, 6.79, 6.731], [5.761, 8.147, 6.727], [5.761, 9.504, 4.807], [3.841, 5.432, 8.651], [3.841, 6.794, 10.569], [5.762, 8.152, 10.564], [5.761, 9.509, 8.644], [3.84, 5.43, 12.485], [3.837, 6.774, 14.412], [5.758, 8.122, 14.384], [5.761, 9.508, 12.486], [0.029, 0.018, 16.352], [0.003, 1.403, 18.291], [1.929, 2.733, 18.301], [1.952, 4.052, 16.351], [7.651, 0.046, 20.251], [7.662, 1.374, 22.236], [1.931, 2.735, 22.219], [1.925, 4.069, 20.23], [7.68, 5.414, 16.323], [7.683, 6.797, 18.327], [1.953, 8.149, 18.282], [1.926, 9.463, 16.345], [0.025, 5.404, 20.25], [0.005, 6.747, 22.201], [1.93, 8.176, 22.248], [1.954, 9.526, 20.231], [3.813, 0.027, 16.352], [3.839, 1.378, 18.323], [5.755, 2.715, 18.27], [5.73, 4.052, 16.341], [3.87, 0.052, 20.258], [3.862, 1.35, 22.212], [5.751, 2.712, 22.252], [5.758, 4.047, 20.256], [3.842, 5.436, 16.352], [3.839, 6.767, 18.302], [5.728, 8.144, 18.334], [5.757, 9.463, 16.355], [3.818, 5.423, 20.229], [3.836, 6.717, 22.229], [5.752, 8.167, 22.194], [5.729, 9.518, 20.231], [0.026, 0.034, 24.212], [0.003, 1.408, 26.157], [1.928, 2.733, 26.167], [1.952, 4.05, 24.224], [7.651, 0.04, 28.107], [7.657, 1.353, 30.104], [1.926, 2.722, 30.077], [1.925, 4.071, 28.095], [7.675, 5.389, 24.21], [7.683, 6.796, 26.195], [1.953, 8.148, 26.136], [1.926, 9.493, 24.222], [0.023, 5.41, 28.127], [-0.001, 6.744, 30.091], [1.925, 8.18, 30.107], [1.954, 9.521, 28.087], [3.817, 0.04, 24.21], [3.839, 1.382, 26.187], [5.755, 2.712, 26.136], [5.73, 4.029, 24.201], [3.87, 0.049, 28.118], [3.866, 1.336, 30.086], [5.756, 2.711, 30.108], [5.758, 4.051, 28.116], [3.848, 5.407, 24.226], [3.84, 6.766, 26.153], [5.728, 8.14, 26.193], [5.758, 9.482, 24.23], [3.818, 5.43, 28.088], [3.841, 6.734, 30.081], [5.756, 8.193, 30.073], [5.729, 9.514, 28.089]]}, "run_times": ["r²SCAN+rVV10 relaxation of a strained layer in VASP, 2 runs (4 to 32 atoms): 40 to 766 s each on 16 vCPUs (Intel Xeon).", "r²SCAN and HSE06 levels of a strained layer in VASP, 2 runs (4 to 32 atoms): 31 to 1,350 s each on 16 vCPUs (AMD EPYC, Intel Xeon).", "r²SCAN levels of a strained layer, without and with spin–orbit coupling, in VASP, 2 runs (4 to 32 atoms): 21 to 362 s each on 16 vCPUs (AMD EPYC, Intel Xeon).", "r²SCAN relaxation of the superlattice in VASP (128 atoms): 1,067 s on 60 vCPUs (AMD EPYC)."]}